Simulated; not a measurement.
{"film": "amorphous In–Ga oxide (In:Ga = 1:5)", "atoms_in_a_cell": {"In": 12, "Ga": 60, "O": 108}, "method": "Plane-wave PAW calculations in our DFT code, on periodic amorphous cells of about 72 metal atoms, which a learned potential quenched and r²SCAN relaxed. The other methods are single points there, and the nuclei are at rest. DD-PBE0 has 1/ε∞ of exact exchange, and HISS is a double range-separated hybrid. DD-RSH-CAM has Thomas and Fermi's range here, counting the d shells, which isn't fitted to ε(q) as the published method's is. In the gaps that share is 0.298 and that range 1.29 Å⁻¹, while for ε∞ DD-PBE0's share is 1.11 over r²SCAN's ε∞ of the cell. The structures are from the one k-point (¼, ¼, ¼), and the levels and masses from a 2×2×2 mesh that includes Γ. Permittivities are by perturbation theory, with the field on a shifted 2×2×2 mesh. The middle of the smooth cutoff is at 540 eV, or 510 in the hybrids and 570 in TASK, and the ageing's trials were at 330.", "film's_making": "The film is modelled by 8 cubic, periodic and stoichiometric cells of 180 atoms, with no surface and no hydrogen of their own. A learned potential cooled each from a melt, at 10 K/ps from 1,900 to 700 K, at no pressure. r²SCAN relaxed the cells to zero pressure, though a cube keeps a shear stress of about 1 GPa, and aged them: it put a vacancy (neutral, and +2) or a proton at each O, or a hydride beside each metal atom, relaxed, undid that and relaxed again, and kept any form that was over 0.04 eV lower with no O–O or metal–metal bond. A wider search can still find lower ones. A sputtered or ALD film isn't made so, and its structure may differ.", "definitions": "The gap is from the highest filled level to the lowest empty one. The former is a localised tail state, so it isn't a Tauc gap. An edge's zero is the electrostatic potential within 0.5 Å of the O nuclei, less the free atom's, as a mean. It depends on the PAW datasets, so only changes between films in one method mean anything. Those aren't band offsets, since the zero moves with O's neighbours, as a core level does. The mass is the mean of three at the conduction band's minimum, with no carriers. The ions' part is harmonic and at fixed strain, and one soft mode can raise it greatly, so a film's is its cells' median. A metal atom is bonded to each O within 2.65 Å for In, 2.4 for Ga and 2.5 for Zn. The number of atoms that a state is spread over is the inverse of the sum of their shares' squares. Bragg strength is the mean of the three largest |⟨exp(ik·r)⟩|², and crystal-like atoms are counted by Steinhardt's q₆, each for the more ordered of the cations and the anions. A cell that passed 0.35 or 25% was dropped.", "known_errors": "In one cell of InGaZnO₄, Γ alone gave gaps within 0.05 eV (1.1%) of this mesh's in r²SCAN, TASK, HSE06, PBE0, DD-RSH-CAM and G₀W₀, and finer meshes raised r²SCAN's ε∞ by 0.4%. G₀W₀'s gap there, at Γ, was 21% wider from HSE06 than from r²SCAN. Before any ageing, eight cells of InGaZnO₄ that were three times as large had mean gaps at Γ 11 ± 4% narrower in r²SCAN and 7 ± 2% in HSE06 than eight of this size (with standard errors). So the gap isn't converged in size, probably since a larger cell holds a deeper tail state. In r²SCAN those cells were 1.3 ± 0.8% denser, and their mean bonds 0.1 to 0.2% longer. For ten cells drawn at random across the films, r²SCAN in VASP (at 600 eV, with its own PAW datasets) gave gaps at Γ 1.2 to 2.7% narrower than our DFT code's, and pressures of 0.8 to 1.1 GPa, which our DFT code's stiffnesses turn into 0.8 to 1.2% more volume. With harder datasets, at 750 eV and Γ alone, one of them had −0.6 GPa.", "lab_check": "Against measured films, r²SCAN's densities of InGaZnO₄, In₂O₃ and Ga₂O₃ were 2.3% off and the peaks of six bond lengths 0.9% (root mean squares), within our bars of 5 and 2%. Ten measured gaps, of eight compositions from In:Ga:Zn 1:0:1 to Ga₂O₃, were compared with the nearest of ours. On average HSE06's were 21% too narrow, which misses our bar of 15%, r²SCAN's 56%, TASK's 25% and those of G₀W₀ on r²SCAN 6%, while HISS's were 8% too wide, DD-PBE0's 9% and DD-RSH-CAM's 34%. A measured gap is an extrapolated onset, which leaves out the tail states that set these. HSE06's changes with composition were off by 18% of the measured changes (0.14 eV), within our bar of 50%. With no bar set, for InGaZnO₄ and Ga₂O₃ the root of DD-PBE0's ε∞ was 3 to 5% under the refractive index at 620 to 980 nm, and that ε∞ with the ions' part was 1 and 10% over the static permittivity. The masses and edges weren't checked.", "cell": 4, "structure_in_r²SCAN": {"cube's_side_Å": 13.0556, "positions_Å": ["In 12.605 11.213 12.473", "In 3.286 11.233 12.030", "In 9.035 7.067 7.731", "In 0.787 8.997 8.346", "In 1.116 8.668 4.414", "In 1.970 7.643 0.721", "In 8.514 12.171 2.225", "In 2.942 4.881 11.947", "In 9.387 2.306 2.883", "In 7.071 2.818 12.384", "In 7.827 7.771 0.092", "In 10.035 2.447 10.195", "Ga 12.233 9.313 2.024", "Ga 5.881 10.998 10.327", "Ga 5.552 5.136 1.168", "Ga 3.107 6.195 8.569", "Ga 8.182 9.502 10.165", "Ga 11.794 7.379 6.477", "Ga 1.297 0.428 10.302", "Ga 11.653 3.392 5.235", "Ga 4.026 1.523 11.267", "Ga 11.296 12.416 9.998", "Ga 0.351 4.649 0.605", "Ga 3.822 5.557 5.752", "Ga 12.564 1.705 12.512", "Ga 10.267 3.969 12.868", "Ga 8.589 4.887 4.833", "Ga 0.914 0.159 4.025", "Ga 2.975 8.410 10.675", "Ga 5.021 3.904 9.607", "Ga 11.233 12.726 6.041", "Ga 6.884 2.130 7.883", "Ga 4.821 7.327 3.179", "Ga 9.706 10.044 13.010", "Ga 0.263 5.584 4.156", "Ga 6.300 13.029 12.889", "Ga 4.559 9.190 0.825", "Ga 5.580 7.988 8.704", "Ga 8.574 12.608 9.388", "Ga 6.235 11.010 4.768", "Ga 1.383 3.937 6.887", "Ga 3.692 10.641 8.272", "Ga 1.318 12.370 7.268", "Ga 11.628 9.058 10.433", "Ga 3.415 1.718 7.905", "Ga 8.752 5.442 1.757", "Ga 2.704 4.918 2.668", "Ga 9.637 2.420 6.861", "Ga 4.343 8.834 5.826", "Ga 4.185 2.394 1.108", "Ga 4.868 12.188 2.097", "Ga 7.835 9.121 3.009", "Ga 7.935 5.250 10.568", "Ga 5.477 7.062 11.684", "Ga 0.198 3.901 10.214", "Ga 11.320 7.056 0.275", "Ga 11.185 5.840 9.597", "Ga 1.575 11.000 1.762", "Ga 0.412 6.954 11.112", "Ga 3.064 2.663 4.404", "Ga 12.633 1.669 8.059", "Ga 10.317 10.003 7.667", "Ga 0.106 2.493 2.666", "Ga 10.580 7.262 3.599", "Ga 9.830 0.455 12.816", "Ga 7.962 0.526 5.362", "Ga 6.366 5.477 7.149", "Ga 3.208 11.539 4.901", "Ga 11.598 12.613 2.574", "Ga 10.511 10.108 4.466", "Ga 6.158 3.117 4.791", "Ga 5.655 12.604 7.369", "O 3.431 10.163 10.144", "O 10.549 11.004 6.081", "O 8.014 5.813 6.263", "O 0.088 12.120 10.338", "O 12.179 12.779 4.484", "O 0.118 2.778 0.797", "O 5.811 1.273 11.602", "O 6.234 8.343 2.651", "O 12.164 9.364 3.949", "O 4.409 9.007 7.672", "O 0.103 4.361 5.593", "O 2.253 6.904 11.590", "O 11.376 4.040 10.207", "O 6.882 12.257 5.985", "O 11.424 2.742 3.548", "O 9.527 6.527 0.435", "O 9.189 3.712 1.329", "O 3.859 10.870 1.264", "O 3.539 2.866 12.444", "O 4.178 7.209 4.919", "O 9.652 0.678 6.126", "O 2.062 11.882 3.273", "O 8.916 8.987 11.725", "O 1.113 9.169 2.061", "O 2.092 5.467 0.975", "O 12.584 11.184 1.680", "O 11.822 9.454 8.613", "O 0.067 0.634 2.334", "O 4.019 2.324 9.582", "O 4.551 5.551 2.644", "O 8.793 2.620 8.456", "O 3.659 8.050 1.941", "O 7.402 2.204 6.060", "O 10.744 2.279 12.329", "O 0.453 4.431 2.704", "O 1.835 10.748 7.893", "O 12.634 12.977 7.277", "O 0.913 4.486 11.829", "O 11.320 7.276 10.950", "O 11.110 6.298 7.782", "O 0.540 1.990 10.977", "O 5.857 8.508 12.801", "O 7.665 10.829 3.657", "O 8.137 0.773 3.582", "O 11.615 5.086 0.262", "O 5.519 4.673 5.621", "O 9.419 8.662 3.928", "O 7.243 6.704 11.397", "O 5.050 11.794 8.921", "O 11.619 7.478 2.125", "O 1.501 11.430 13.032", "O 11.746 6.463 4.800", "O 4.593 0.614 1.001", "O 9.325 11.767 0.267", "O 0.119 5.790 9.684", "O 2.684 2.670 6.515", "O 8.830 3.896 11.610", "O 0.453 8.822 10.577", "O 5.985 9.356 5.355", "O 6.174 3.850 8.167", "O 11.761 0.050 12.549", "O 3.075 3.085 2.350", "O 11.055 10.703 11.120", "O 8.585 9.275 1.318", "O 5.114 1.309 7.349", "O 2.292 7.756 8.980", "O 9.573 0.376 10.761", "O 6.973 6.857 8.344", "O 4.650 6.305 7.479", "O 3.486 4.888 9.824", "O 6.581 12.047 1.391", "O 4.199 11.585 6.578", "O 0.373 8.212 6.417", "O 9.861 3.768 5.579", "O 6.368 9.257 9.847", "O 10.274 11.370 3.133", "O 11.513 1.175 9.370", "O 10.271 8.435 6.445", "O 7.971 1.048 0.002", "O 7.652 3.696 3.781", "O 0.615 3.185 8.436", "O 0.093 7.110 12.972", "O 7.265 0.372 8.415", "O 4.547 7.382 10.163", "O 1.922 12.719 5.600", "O 10.204 0.681 1.764", "O 1.506 6.786 3.682", "O 11.545 2.348 6.753", "O 2.800 4.540 4.526", "O 4.691 5.763 12.711", "O 1.944 0.623 8.483", "O 7.116 6.027 1.281", "O 5.367 11.611 11.955", "O 2.324 5.482 7.027", "O 4.793 11.844 3.897", "O 2.877 0.111 11.181", "O 7.731 11.319 10.355", "O 9.344 5.868 3.440", "O 2.837 9.690 5.058", "O 4.787 2.072 4.319", "O 3.159 9.080 12.525", "O 1.330 1.994 4.125", "O 11.388 9.253 0.268", "O 9.255 5.748 9.448", "O 6.394 4.127 10.809", "O 9.057 9.032 8.664", "O 10.094 11.771 8.649", "O 5.839 3.333 0.970"], "greatest_shear_stress_from_being_held_cubic_GPa": 0.7}, "network_in_r²SCAN": {"percent_of_atoms_by_their_number_of_bonds": {"In": {"5": 33, "6": 67}, "Ga": {"4": 58, "5": 38, "6": 3}, "O": {"2": 4, "3": 82, "4": 14}}, "bonds'_quartiles_Å": {"In–O": [2.114, 2.159, 2.207], "Ga–O": [1.845, 1.882, 1.925]}, "percent_of_linked_polyhedra_that_share": {"a corner": 83, "an edge": 17, "a face": 0}, "radius_of_a_cell's_widest_void_to_the_nuclei_Å": 2.6, "Bragg_strength": 0.13, "percent_of_crystal-like_atoms": 2, "mean_Bader_charges_e": {"In": 1.99, "Ga": 1.97, "O": -1.32}}, "edge_states_in_HSE06": {"highest_filled": {"atoms_that_it_is_spread_over": 3, "percent_on": {"In": 0, "Ga": 4, "O": 95}}, "lowest_empty": {"atoms_that_it_is_spread_over": 151, "percent_on": {"In": 13, "Ga": 33, "O": 53}}}, "warnings_on_these_values": ["permittivities: soft_polar_mode"], "values": {"gap, in eV": {"r²SCAN": 2.01, "TASK": 3.17, "HSE06": 3.14, "HISS": 4.17, "DD-PBE0": 4.34, "DD-RSH-CAM": 5.11, "G₀W₀ on r²SCAN": 3.79}, "valence edge against a reference at the O atoms, in eV": {"r²SCAN": -10.21, "TASK": -10.77, "HSE06": -11.0, "HISS": -12.09, "DD-PBE0": -11.78, "DD-RSH-CAM": -12.54}, "conduction edge against a reference at the O atoms, in eV": {"r²SCAN": -8.19, "TASK": -7.6, "HSE06": -7.86, "HISS": -7.91, "DD-PBE0": -7.43, "DD-RSH-CAM": -7.43}, "electron's effective mass, in m₀": {"r²SCAN": 0.275, "TASK": 0.332, "HSE06": 0.292}, "optical permittivity ε∞": {"r²SCAN": 3.65, "DD-PBE0": 3.33}, "ions' part of the static permittivity": {"r²SCAN": 8.5}, "density, in g/cm³": {"r²SCAN": 5.44}, "mean In–O bond, in Å": {"r²SCAN": 2.178}, "mean Ga–O bond, in Å": {"r²SCAN": 1.902}, "mean number of bonds of In": {"r²SCAN": 5.67}, "mean number of bonds of Ga": {"r²SCAN": 4.45}, "mean number of bonds of O": {"r²SCAN": 3.1}}, "ageing_in_r²SCAN": {"trials": 396, "of_which_lowered_the_cell": 0, "lower_forms_taken": 0, "each_cell's_fall_in_energy_eV": [0.0], "like_trials_afterwards_at_random_sites": 24, "falls_of_over_0.04_eV_in_those": []}, "note_on_the_runs": "A run of the ageing, or of its test, holds dozens to hundreds of relaxations, of which only the longest gives the steps and atoms below. A figure in a warning there is one run's.", "run_times": ["anneals by molecular dynamics, and relaxations with a learned potential, and not DFT, 7 runs (180 atoms): 139 to 1,118 s each on one shared H100.", "r²SCAN relaxation of the atoms and the volume, in our DFT code (180 atoms): 62 s on 16 vCPUs (AMD EPYC).", "r²SCAN relaxations that age the cell, in our DFT code, 2 runs (179 to 180 atoms): 183 to 1,220 s each on one H200.", "permittivities by perturbation theory, in r²SCAN and then DD-PBE0, in our DFT code (180 atoms): 190 s on one H200.", "single points in r²SCAN, TASK, HSE06, HISS, DD-PBE0, DD-RSH-CAM, with the search for lower states, in our DFT code (180 atoms): 201 s on one H200.", "G₀W₀ on r²SCAN, in our DFT code (180 atoms): 36 s on one H200.", "effective masses by perturbation theory, in r²SCAN, TASK and HSE06, in our DFT code (180 atoms): 30 s on one H200.", "r²SCAN relaxations that test the cell's ageing, in our DFT code (179 atoms): 101 s on one H200."]}